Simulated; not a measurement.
{"formula": "CuAlO2", "space_group": "R-3m", "property": "vacancy", "of": {"defect": "Cu vacancy", "charge": 0}, "method": {"name": "r²SCAN supercell, relaxed in a fixed cell", "program": "dft", "known_error": "In 25 pure metals the vacancy's energy was 0.3 eV from the measured one on average and up to 1.1 eV off, and five vacancies other than O's in compounds with a gap were 0.2 to 1.1 eV too low; no alloy or metallic compound was checked, and of magnetic compounds only two oxides, whose O vacancies were 0.3 and 0.9 eV too high."}, "notes": ["It is in a supercell of 100 atoms that repeats every 10.0 Å.", "In the compound the chemical potential of Cu is at most its element's, and wherever it is lower, the vacancy costs less by as much.", "This functional tends to spread holes that may really be localised, with a distortion and a deep level, and no starting structure was made to localise one.", "Only the neutral defect was calculated, though in a crystal with a gap a charged one may cost less.", "The remaining notes are on the crystal's structure and ground state.", "r²SCAN puts Cu's and Ag's filled d levels too high, so such a compound's gap is typically 0.8 to 1.5 eV too narrow, and can close."], "values": {"formation_energy_with_its_atom_put_in_its_element_eV": 1.14, "element_as": "fcc Cu (space group Fm-3m)", "change_of_net_moment_muB": null}, "structure": {"cell": {"a": 2.845, "c": 16.943}, "sites": [["Cu", "3a", 0, 0, 0], ["Al", "3b", 0, 0, 0.5], ["O", "6c", 0, 0, 0.1098]], "relaxed_in": "r²SCAN", "starting_structure": "a calculated one from the Materials Project"}, "ground_state": {"method": "r²SCAN", "program": "dft", "energy_above_hull_meV_per_atom": 0, "magnetic_order": "none"}, "notes_on_the_results": {"notes": ["With no atom moved, it would take 1.52 eV in a run without spin, and perhaps less with spin.", "Relaxing moves the nearest atoms: 2 O by 0.03 Å outwards on average.", "It has no moment in this cell, where both spins share an odd number of electrons equally, though a lone vacancy would have at least one unpaired. The crystal's gap in r²SCAN is 2.24 eV, and the vacancy leaves 1.0 holes in the valence band or near it.", "A learned potential (PET-OMat) gave DFT its first guess, and found no other low minimum by pushing the atoms around this vacancy."]}, "run_times": {"this_property": ["The learned potential PET-OMat, relaxations of a supercell with a vacancy (99 atoms, 1 defect position): 73 s on 16 vCPUs (AMD EPYC).", "r²SCAN relaxation in a fixed cell, 2 runs (2×2×2 k-mesh, 4 steps): 82 s (100 atoms) and 2.0 min (99 atoms) on 16 vCPUs (AMD EPYC).", "r²SCAN single point, 4 runs (99 atoms): from 19 s (2×2×2 k-mesh) to 3.0 min (2×2×2 k-mesh, spin-polarised) on 16 vCPUs (AMD EPYC), summing to 6.0 min.", "r²SCAN single point, 2 runs (4 atoms): 2 s (675 k-points) and 2 s (200 k-points) on 4 vCPUs (Intel Xeon).", "Together these used 2.8 vCPU-hours.", "Its runs, timed or not, include those on the perfect crystal, but not any shared ones behind its element's energy."]}}